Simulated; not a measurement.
{"formula": "Co2NiZnC", "space_group": "P4/mmm", "property": "altermagnetism and spin splitting", "method": {"name": "r²SCAN", "program": "The DFT code and BoltzTraP2 26.3.1", "known_error": "Its classing of a given order agreed with a second analysis for all 137 antiferromagnets in our tests, and r²SCAN overstated the largest splitting by 40% in the one metal that we set against photoemission (Yang et al., arXiv:2405.12575)."}, "notes": ["In the calculated order, spins are opposed in all of the Co–Co pairs at 2.65 Å and in none at 3.74 Å. The real crystal's pattern can be another.", "The remaining notes are on the crystal's structure and ground state.", "r²SCAN puts the magnetic metals Cr, Fe and Co too low in energy beside many of their compounds, so one that has been made can seem unstable, most of all where that element is among its competing phases.", "r²SCAN can give a metal moments that are too large, or that the real one lacks, and can choose the wrong order."], "values": {"is_altermagnet": true, "largest_spin_moment_within_a_sphere_μB": 1.33, "wave_type": "d", "mean_splitting_in_the_top_1_eV_of_filled_states_eV": 0.149, "mean_splitting_in_the_bottom_1_eV_of_empty_states_eV": 0.3, "largest_splitting_in_those_filled_states_eV": 0.913, "largest_spin_polarisation_of_a_current_percent": 29, "is_clearly_below_other_sorts_of_order": null, "best_other_order_less_best_altermagnet_meV_per_magnetic_atom": 22}, "structure": {"cell": {"a": 3.743, "c": 3.739}, "sites": [["Co", "2e", 0, 0.5, 0.5], ["Ni", "1a", 0, 0, 0], ["Zn", "1c", 0.5, 0.5, 0], ["C", "1b", 0, 0, 0.5]], "relaxed_in": "r²SCAN", "starting_structure": "a calculated one from the Alexandria database"}, "ground_state": {"method": "r²SCAN", "program": "dft", "energy_above_hull_meV_per_atom": 136, "magnetic_order": "antiferromagnetic"}, "notes_on_the_results": {"notes": ["It is an altermagnet, of d-wave type. No translation or inversion takes one spin's atoms to the other's, but a fourfold rotation does. So the two spins' bands are split, with a sign that changes across two surfaces through Γ. Of the orders that were searched, the best that isn't an altermagnet lies 30 meV per Co higher. An order that alternates from cell to cell is no altermagnet. For each of the 5 distinct ways to double the cell, the one that is most like this order was also run, with no atom moved from this order's own relaxed structure. The lowest of those, which alternates across the (100) planes, lies 22 meV per Co higher. The energy that is given for the best other order counts the lowest of the doubled cells too.", "The splittings leave out spin–orbit coupling, and are between each band and the same band of the other spin at its k-point. A mean splitting is over a mesh of 1,009 k-points that is skewed to keep off the planes where symmetry allows no splitting. The largest splitting found in the top 1 eV of the filled states is 0.91 eV, between −0.04 and +0.87 eV from the Fermi level, at a point near k = (0.5, 0.24, 0.5). Bands are paired in order of energy, which understates a splitting where they cross. By BoltzTraP2, at 300 K and with one relaxation time for both spins, a current is polarised by up to 29%, one way along [0 1 0] and the other way along [1 0 0]. Here k is in the reciprocal axes of the conventional cell."]}, "run_times": {"this_property": ["r²SCAN single point with band energies (5 atoms, 1,694 k-points, bands at 504 k-points, spin-polarised): 12 s on 16 vCPUs (Intel Xeon).", "BoltzTraP2, band interpolation and Boltzmann transport for one spin (5 atoms, 5 bands, 2,000 irreducible k-points): 40 s on 16 vCPUs (Intel Xeon).", "r²SCAN single point, 7 runs (spin-polarised): from 17 s (5 atoms, 768 k-points) to 67 s (10 atoms, 384 k-points) on 4 vCPUs (Intel Xeon), summing to 5.1 min.", "Together these used 34 vCPU-minutes."]}}